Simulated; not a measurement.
{"formula": "CsBBr4", "space_group": "Cmcm", "property": "relaxed structure and formation energy", "method": {"name": "r²SCAN+rVV10", "program": "dft"}, "notes": ["A learned potential took the relaxation's first steps, and DFT finished it. No distortion of lower symmetry was looked for, except any that an order of spins or orbitals brings, so the crystal may be unstable against one.", "The hull is built from a list of measured and predicted phases of these elements, in the same method. Most of those were relaxed by a learned potential and then loosely by DFT, which in a few left the potential's cell as it was.", "A label such as Br1 counts that element's sites, in the structure's order.", "The gap of a halide in r²SCAN+rVV10 is typically 25 to 35% too narrow, by our tests."], "structure": {"cell": {"a": 9.995, "b": 8.964, "c": 10.514}, "sites": [["Cs", "4c", 0, 0.2108, 0.25], ["B", "4c", 0, 0.6998, 0.25], ["Br", "8f", 0, 0.1671, 0.5945], ["Br", "8g", 0.1647, 0.568, 0.25]], "relaxed_in": "r²SCAN+rVV10", "before_relaxation": {"source": "a calculated one, made by putting other elements into a structure from the Materials Project or the Crystallography Open Database and relaxing it with the learned potential PET-OMat", "space_group": "Cmcm", "cell": {"a": 10.482, "b": 9.199, "c": 11.036}, "sites": [["Cs", "4c", 0, 0.218, 0.25], ["B", "4c", 0, 0.7094, 0.25], ["Br", "8f", 0, 0.161, 0.6005], ["Br", "8g", 0.1578, 0.5802, 0.25]]}}, "values": {"formation_energy_eV_per_atom": -1.065, "energy_above_hull_meV_per_atom": 58, "cohesive_energy_eV_per_atom": 3.23, "band_gap_eV": 5.1, "gap_is_direct": true, "least_direct_gap_eV": 5.1, "density_g_per_cm3": 3.27, "volume_Å3_per_atom": 39.25, "magnetic_order": "none", "dimensions_of_bonding": 3, "is_polar": false, "nearest_neighbours_Å": {"B–Br": 2.02, "Cs–Br": 3.59}, "neighbours": {"Cs": "8 Br at 3.59 to 3.76 Å", "B": "4 Br (2 at 2.02 and 2 at 2.03 Å)", "Br1": "1 B at 2.02 Å and 2 Cs at 3.64 and 3.76 Å", "Br2": "1 B at 2.03 Å and 2 Cs at 3.59 and 3.60 Å"}, "lowest_mixture_of_other_formulas": [{"formula": "BBr3", "space_group": "P6_3/m", "share_of_atoms": 0.667, "formation_energy_eV_per_atom": -0.555, "structure_is_from": "the Materials Project"}, {"formula": "CsBr", "space_group": "Pm-3m", "share_of_atoms": 0.333, "formation_energy_eV_per_atom": -2.06, "structure_is_from": "the Materials Project"}], "energy_above_that_mixture_meV_per_atom": -9}, "notes_on_the_results": {"notes": ["The formation energy is relative to bcc Cs, α-rhombohedral B and solid Br₂.", "The crystal lies 58 meV per atom above another structure of this formula, one built by analogy with a form of CsFeI₄, in space group P2_1/c. That structure has a formation energy of −1.124 eV per atom and 32.0 Å³ per atom, and is listed with 24 atoms in its primitive cell. On its own mesh of k-points, that structure's gap is 4.8 eV in r²SCAN+rVV10.", "No moments survive from a start with parallel spins.", "The band gap is direct, at the zone-boundary point k = (1, 0, 0). Here k is in the reciprocal axes of the conventional cell."], "on_the_method": {"known_error": "On compounds with a large volume per atom in our tests, it missed measured formation enthalpies by 0.06 eV per atom and volumes by 1.7% on average. Its competing phases and elements may have used any of our builds. Put on one zero, their energies agreed within 0.13 meV per atom in nine of ten, but about one magnetic run in fifty ended in another state."}}, "run_times": {"relaxation_and_ground_state": ["The learned potential PET-MAD, first guess at the structure, which DFT may not use (12 atoms): 14 s on 4 vCPUs (AMD EPYC).", "r²SCAN+rVV10 single point (12 atoms, 32 k-points, spin-polarised): 22 s on 4 vCPUs (Intel Xeon).", "r²SCAN+rVV10 relaxation, 2 runs (12 atoms): 8 s (96 k-points, 2 steps) and 9 s (32 k-points, 5 steps) on 16 vCPUs (AMD EPYC).", "r²SCAN+rVV10 single point with band energies (12 atoms, 32 k-points, bands at 42 k-points): 8 s on 16 vCPUs (AMD EPYC).", "r²SCAN+rVV10 single point with band energies (12 atoms, 32 k-points, bands at 10 k-points): 8 s on 4 vCPUs (AMD EPYC).", "Together these used 9.6 vCPU-minutes."]}}